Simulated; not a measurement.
{"formula": "BaSmCuS3", "space_group": "Cmcm", "property": "electronic permittivity and Born charges", "method": {"name": "HSE06 perturbation theory, with the ions held, on the structure from r²SCAN", "program": "our DFT code", "known_error": "In our tests of HSE06 on 19 crystals without moments, the electronic permittivity was typically 2% from the measured one, and at worst 35% too low, but no tested crystal had 4f in the core."}, "notes": ["The indices and the reflectance, at normal incidence, hold well below the gap and above the vibrations, and the polarisability is by Clausius and Mossotti's relation. A single permittivity is a mean over directions, and the single index and the reflectance follow from the mean electronic permittivity. The principal indices are listed lowest first, and the birefringence is their spread.", "Tensors have x along a and y in the plane of a and b, and a Born tensor is that of the atom at its site's listed position, with a row for each direction of the field. An element's sites are numbered in the structure's order.", "The structure's stability wasn't tested in HSE06.", "The remaining notes are on the crystal's structure and ground state.", "Sm is calculated as trivalent, with its 4f electrons held in the core, so their moment and levels are left out. Its PAW file is pslibrary's, regenerated with an added f projector that was set by agreement with VASP.", "Sm's empty 4f level may really lie below the conduction band, and narrow the gap.", "r²SCAN puts Cu's and Ag's filled d levels too high, so such a compound's gap is typically 0.6 to 1.1 eV too narrow, and can close."], "caution": "Some of these results are doubtful; see the notes after them.", "structure": {"cell": {"a": 4.057, "b": 13.561, "c": 10.436}, "sites": [["Ba", "4c", 0, 0.2557, 0.25], ["Sm", "4a", 0, 0, 0], ["Cu", "4c", 0, 0.5317, 0.25], ["S", "4c", 0, 0.9331, 0.25], ["S", "8f", 0, 0.367, 0.5693]], "relaxed_in": "r²SCAN", "starting_structure": "a calculated one from the Open Quantum Materials Database"}, "values": {"electronic_permittivity": 5.69, "refractive_index": 2.39, "principal_refractive_indices": [2.283, 2.43, 2.439], "birefringence": 0.156, "reflectance_below_the_gap": 0.167, "electronic_polarisability_Å3_per_formula_unit": 20.9, "electronic_permittivity_tensor": [[5.95, 0, 0], [0, 5.21, 0], [0, 0, 5.9]], "born_charges_e": [{"site": "Ba", "mean": 2.91, "tensor": [[2.66, 0, 0], [0, 3.58, 0], [0, 0, 2.49]]}, {"site": "Sm", "mean": 3.88, "tensor": [[4.47, 0, 0], [0, 2.47, 0.24], [0, 0.44, 4.72]]}, {"site": "Cu", "mean": 0.43, "tensor": [[0.56, 0, 0], [0, 0.4, 0], [0, 0, 0.33]]}, {"site": "S1", "mean": -2.4, "tensor": [[-2.12, 0, 0], [0, -1.96, 0], [0, 0, -3.12]]}, {"site": "S2", "mean": -2.41, "tensor": [[-2.78, 0, 0], [0, -2.24, 0.29], [0, 0.45, -2.21]]}]}, "ground_state": {"method": "r²SCAN", "program": "our DFT code", "energy_above_hull_meV_per_atom": 0, "magnetic_order_without_4f_moments": "none"}, "notes_on_the_results": {"notes": ["The field's k-mesh was a little too coarse. So HSE06's response is corrected by two thirds of the change that r²SCAN shows from that mesh to a converged one, since HSE06's electronic permittivity changed by about that share in our tests. Uncorrected, the mean electronic permittivity is 5.59.", "Where the gap without exact exchange is narrow or closed, as it is here, HSE06's electronic permittivity can be far off.", "The remaining notes are on the crystal's structure and ground state.", "Learned potentials relaxed some other structures of this formula and put them higher, and DFT didn't calculate them, so one may still be lower."]}, "run_times": {"this_property": ["Our DFT code, HSE06 single point (12 atoms, 20 k-points): 59 s on 16 vCPUs (AMD EPYC).", "Our DFT code, HSE06 DFPT permittivity and Born charges with their ground state (12 atoms, 20 k-points): 14 min on 16 vCPUs (AMD EPYC).", "Our DFT code, r²SCAN DFPT permittivity and Born charges with their ground state (12 atoms, 20 k-points): 2.2 min on 4 vCPUs (AMD EPYC).", "Our DFT code, r²SCAN DFPT permittivity and Born charges with their ground state (12 atoms, 81 k-points, 160-point k-mesh for the field's response in a reduced basis, 336-point k-mesh for the sum of the electric susceptibility): 3.2 min on 16 vCPUs (AMD EPYC).", "Together these used 4.9 vCPU-hours."]}}